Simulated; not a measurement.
{"formula": "LiTiS2", "space_group": "R-3m", "property": "magnetic ordering temperature, exchange couplings and magnons", "method": {"name": "r²SCAN linear response, with a classical Monte Carlo", "program": "The DFT code and UppASD 6.0.2"}, "notes": ["The spins are turned slightly, with all the electrons free to relax, and the energy is mapped on E = −Σ J e·e over pairs of unit vectors, so a positive J favours parallel spins.", "The Curie–Weiss temperature is much rougher than an ordering temperature, and can have the wrong sign where couplings compete.", "A coupling's neighbours are the number of such pairs that an atom of its first site has, on average.", "The remaining notes are on the crystal's structure and ground state.", "A real form can lie above another if it is made at high pressure or temperature. DFT can also misrank two forms, as r²SCAN puts rutile above anatase, and hcp Co above bcc.", "Without a U, r²SCAN can turn an insulating sulfide or selenide with moments into a metal, as r²SCAN did GaV₄S₈ in our tests, though most such metals had no gap in HSE06 either.", "r²SCAN can give a metal moments that are too large, or that the real one lacks, and can choose the wrong order."], "caution": "Some of these results are doubtful; see the notes after them.", "values": {"neel_temperature_K": 227, "mean_field_temperature_K": 515, "curie_weiss_temperature_K": 490, "model_keeps_the_order": true, "magnon_bandwidth_meV": 523, "mean_spins_with_what_they_induce_μB": {"Ti": 0.98}, "chief_couplings": [{"pair": "Ti–Ti", "distance_Å": 3.52, "neighbours": 6, "spins": "parallel", "J_meV": 27.2}, {"pair": "Ti–Ti", "distance_Å": 6.09, "neighbours": 6, "spins": "parallel", "J_meV": -4.9}, {"pair": "Ti–Ti", "distance_Å": 7.03, "neighbours": 6, "spins": "parallel", "J_meV": 2.4}, {"pair": "Ti–Ti", "distance_Å": 8.1, "neighbours": 12, "spins": "opposed", "J_meV": -0.23}, {"pair": "Ti–Ti", "distance_Å": 9.3, "neighbours": 12, "spins": "parallel", "J_meV": -0.9}, {"pair": "Ti–Ti", "distance_Å": 10.55, "neighbours": 6, "spins": "parallel", "J_meV": -2.5}]}, "structure": {"cell": {"a": 3.516, "c": 18.205}, "sites": [["Li", "3a", 0, 0, 0], ["Ti", "3b", 0, 0, 0.5], ["S", "6c", 0, 0, 0.2452]], "relaxed_in": "r²SCAN", "starting_structure": "a calculated one from the Materials Project"}, "ground_state": {"method": "r²SCAN", "program": "dft", "energy_above_hull_meV_per_atom": 7, "magnetic_order": "antiferromagnetic"}, "notes_on_the_results": {"notes": ["In this calculation it is a metal.", "All of one atom's couplings add up to: Ti +133 meV. In such a sum each counts as positive where it favours this order. The model fades them out between 12 and 24 Å, and each sum is of the faded ones, though the chief couplings are given whole. In the model, parallel spins lie 3.3 meV per spin above this order, with the structure held.", "In the model this order is stable against every small turn, so no spiral, canting or other order lies lower.", "Moments this small change their size as they turn, which the model leaves out, so the temperatures may be wrong by a factor of two or more. Couplings that oppose this order cancel 32% of those that favour it. The Monte Carlo's figure is sensitive to errors in that share.", "The magnons are from linear spin-wave theory without anisotropy, and long waves travel at 12 km/s in the fastest direction. The long waves' speed in the slowest direction couldn't be settled. But the long waves depend too much on distant couplings for that to be given as a value. The higher magnons would be broadened by the electrons' spin flips. The model holds these small moments at a fixed size, so its magnons may be far off.", "The response is on a k-mesh of 784 points, with a smearing of 0.1 eV.", "A metal's distant couplings converge slowly. In our test on 142 metals of up to 16 atoms, by the force theorem, a k-mesh 1.5 times as fine, with the couplings faded out by 36 Å, changed the mean-field temperature by a median 1%. It changed those stiffnesses and magnon speeds that we would give as values by a median 3%, and one in ten by over 14%, and it reversed the order's stability against small turns in 9 of the metals.", "The remaining notes are on the crystal's structure and ground state.", "The crystal lies 7 meV per atom above another structure of this formula, a measured one (COD 1529788) in space group P-3m1."]}, "run_times": {"this_property": ["r²SCAN single point (8 atoms, 128 k-points, spin-polarised, light settings): 7 s on 4 vCPUs (AMD EPYC).", "r²SCAN single point with exchange couplings (8 atoms, 784 k-points, spin-polarised): 6.5 min on 4 vCPUs (Intel Xeon).", "UppASD, classical Heisenberg Monte Carlo temperature scan with the model's ground state and spin waves (2 spins and 878 couplings per cell, supercells of some thousands of spins): 8.7 min on 2 vCPUs (Intel Xeon).", "Together these used 44 vCPU-minutes."]}}